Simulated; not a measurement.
{"property": "binding energies and charge levels of a defect pair", "host": "zinc-blende InP", "formula": "InP", "space_group": "F-43m", "defect": "Mg on a site of In next to S on a site of P", "symbol": "Mg_In–S_P", "method": "The defects' values and the gaps are calculated by DFT, and not measured. The main ones are the hybrid HSE06's, with r²SCAN's beside them where those were obtained. The program is the DFT code, a plane-wave PAW code, at 420 eV, with one mean-value k-point in each supercell. In every functional the cell is held at r²SCAN's lattice, and the host's sites and the distances between them are r²SCAN's. At each charge r²SCAN relaxed many starts in the small cell (sites, bonds made or broken, spins and random moves), and the best of those in the main cell. HSE06 then relaxed the best few at the charges that might be stable, with further starts where a carrier might settle on one atom. In the main cell the lowest states' energies add r²SCAN's change from that k-point to a 2×2×2 mesh. Charged cells have Kumagai and Oba's correction (Phys. Rev. B 89, 195205), by our own code, with the static permittivity. Band edges are the perfect crystal's in the same functional, a hybrid's from a coarse mesh plus r²SCAN's change to a fine one, and they aren't shifted to the measured gap. As a check of the size, r²SCAN's lowest structures were relaxed again in the large cell. There is no spin–orbit coupling, dispersion term or vibrational energy. Each run's spin is collinear and fixed. Open shells with no net spin were tried only on dangling bonds in a covalent crystal, or where some moments had turned over by themselves. Holes on separate anions were mostly tried only with parallel spins, so their net spin is undecided.", "known_error": "Against 60 measured levels of pairs, most of them in Si and none a deep one in an oxide, this method's HSE06 missed by 0.09 eV on average and by at most 0.42, so close levels or spins may be in the wrong order, and 14 of the 60 came out metastable or at or beyond a band's edge. Against 18 measured binding energies HSE06 missed by 0.21 eV on average and by at most 0.74, nearly always binding too strongly. Other functionals' values weren't checked against measurements. Levels in wide-gap oxides and nitrides are probably less sure, since they move with the share of exact exchange. The large cell moved about 95% of r²SCAN's levels and bindings by 0.09 eV or less, though it tends to move a layered host's further. Searching 61 defects again, with three times the random moves, found a lower state in HSE06 for 5 of them, by 0.2 to 0.5 eV, and at 7 of 183 stable charges.", "definitions": "The two parts are nearest neighbours of their kinds of site, and an interstitial lies beside its partner or on an atom beside it. A binding energy is the separate parts' energy less the pair's, so it's positive where they attract. At a fixed charge the parts share it in the cheapest way that their counted states allow, which may leave a hole (h⁺) or an electron (e⁻) to the crystal. At a given Fermi level each has its own stable charge, and electrons come and go at that level. A neutral defect is the lowest of its neutral state and its charged ones with their carriers given to the crystal, at the band's edge or self-trapped. Each charge has the lowest sites, shape and spin that were found for it, so a level may join states on unlike sites. Levels are thermodynamic. Stable charges, structures and unlabelled values are HSE06's. A level at or just beyond an edge is of a localised state, and may lie inside the real gap, above all where HSE06's is too narrow. Another functional's values are for the same charges, from its own valence band, and may lie outside its own gap. They're left out where no such state was obtained in it, or its lowest isn't counted. A state isn't counted if a carrier has over 30% of its weight spread on the far half of the atoms, so shallow, hydrogen-like levels are missing, and such a donor or acceptor shows as charged across the gap. Nor is one in which the host breaks down at an extreme charge, by joining its anions with more holes than the parts bring or by further atoms leaving their sites, though most that have a milder charge's shape do count, as do most pairs with v_O at +2. Such states weren't searched in full. A state's energy is its cell's less the perfect cell's, with its electrons exchanged at the valence band's top and no reservoir for its atoms. Its nearest atoms are in Å from its middle. An atom's moment is the spin in its share of the cell, which can be a neighbour's dangling bond's. A small v is a vacancy.", "notes_with_values_in_HSE06_unless_they_name_another_method": [], "band_gap_eV": {"HSE06": 1.35, "r2SCAN": 1.03}, "binding_energies": {"at_fixed_charge": [{"reaction": "Mg_In(-1) + S_P(+1) → Mg_In–S_P(0)", "binding_eV": {"HSE06": 0.61, "r2SCAN": 0.6, "r2SCAN_in_the_large_cell": 0.59}}], "by_fermi_level_in_HSE06": [{"fermi_level": "the valence band's top", "reaction": "Mg_In(-1) + S_P(+1) → Mg_In–S_P(0)", "binding_eV": {"HSE06": 0.61}}, {"fermi_level": "mid-gap", "reaction": "Mg_In(-1) + S_P(+1) → Mg_In–S_P(0)", "binding_eV": {"HSE06": 0.61}}, {"fermi_level": "the conduction band's bottom", "reaction": "Mg_In(-1) + S_P(+1) → Mg_In–S_P(0)", "binding_eV": {"HSE06": 0.61}}], "between_neutral_defects_in_HSE06": {"binding_eV": {"HSE06": 1.96}, "with_their_carriers_in_the_crystal": ["Mg_In(-1)", "S_P(+1)"]}, "further_apart_in_r2SCAN": {"charge": 0, "about": "Some pairings beyond nearest neighbours, on the nearest pair's kinds of site, each relaxed once at its spin, with no search. A negative energy means that it's bound more strongly.", "pairings": [{"sites_apart_Å": 4.9, "energy_above_the_nearest_pair_eV": {"r2SCAN": 0.36}}]}}, "stable_charges_in_HSE06": [0], "charge_transition_levels": [], "parts_alone": {"Mg_In": {"stable_charges_in_HSE06": [-1], "charge_transition_levels": []}, "S_P": {"stable_charges_in_HSE06": [1], "charge_transition_levels": []}}, "states": [{"method": "HSE06, with r²SCAN's change to the finer mesh in its energy", "charge": 0, "stable_for_fermi_levels_eV": [0.0, 1.35], "net_spin_μB": 0, "structure": "One S lies on a 4-fold site of P, with 1 Mg at 2.56 Å and 3 In at 2.62 Å. One Mg lies on a 4-fold site of In, with 3 P at 2.52 Å and 1 S at 2.56 Å. Those two atoms are 2.56 Å apart.", "energy_eV": {"HSE06": 3529.8}, "of_which_Kumagai_Oba_correction_eV": 0, "nearest_atoms": ["S -0.74 0.74 -0.74", "Mg 0.74 -0.74 0.74", "P 2.21 -2.21 -0.70", "P 2.21 0.70 2.21", "P -0.70 -2.21 2.21", "In 0.81 2.24 -2.24", "In -2.24 -0.81 -2.24", "In -2.24 2.24 0.81"]}], "search": {"charges_tried": [-2, -1, 0, 1, 2], "r2SCAN_relaxations_in_the_small_cell": 246, "r2SCAN_relaxations_in_the_main_cell": 13, "HSE06_relaxations": 1}, "host_crystal": {"lattice": "relaxed in r²SCAN", "primitive_cell_Å": ["2.9536 -2.9536 0.0000", "-2.9536 0.0000 -2.9536", "2.9536 2.9536 0.0000"], "atoms_Å": ["In 0.0000 0.0000 0.0000", "P 1.4768 -1.4768 -1.4768"], "static_permittivity_in_r2SCAN_xx_yy_zz": [12.7, 12.7, 12.7], "supercells": {"small": {"atoms": 64, "nearest_image_Å": 11.8}, "main": {"atoms": 216, "nearest_image_Å": 17.7, "matrix": [[-3, -6, -3], [-3, 0, 3], [-3, 0, -3]], "k_point": [0.23, -0.23, -0.25]}, "large": {"atoms": 512, "nearest_image_Å": 23.6}}}, "run_times": ["search of many r²SCAN relaxations, four at a time, in the small cell, 9 runs (64 atoms): 628 to 2,867 s each on 16 vCPUs (AMD EPYC).", "r²SCAN relaxation, in the main cell, 15 runs: 4 to 15 s each on one H100.", "HSE06 band edges, in the primitive cell (2 atoms): 10 s on 32 vCPUs (AMD EPYC).", "r²SCAN band edges, in the primitive cell, 2 runs (2 atoms): 5 to 24 s each on 32 vCPUs (AMD EPYC).", "HSE06 relaxation, in the main cell, 2 runs: 12 to 14 s each on one H100.", "r²SCAN single point, in the main cell on 2×2×2 k-points, 6 runs: 8 to 10 s each on one H100.", "r²SCAN single point, in the main cell: 4 s on one H100.", "r²SCAN relaxation, in the large cell, 2 runs: 12 to 19 s each on one H100."]}